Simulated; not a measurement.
{"property": "capture of carriers at a defect's level", "host": "zinc-blende BAs", "formula": "BAs", "space_group": "F-43m", "defect": "Cu on a site of B", "symbol": "Cu_B", "level": "(0/-1)", "series": ["Capture at the levels of Cu_B in zinc-blende BAs", "Capture at the (0/-1) level of Cu_B in zinc-blende BAs, alone and with a neighbouring defect", "Capture at the (0/-1) level of defects on a site of B in zinc-blende BAs", "Capture at the (0/-1) level of Cu on a cation's site, in several hosts"], "method": "Every value is calculated by DFT, and not measured, in our plane-wave PAW DFT code. Each is under its method's name: the screened hybrid HSE06; DD-r²SCAN, which is r²SCAN with a share of 1/ε∞ = 0.107 of unscreened exact exchange; the middle-range hybrid HISS; or plain r²SCAN, whose gap is too narrow. The cell has 216 sites, on r²SCAN's lattice, with a shifted 2×2×2 k-mesh and smooth cutoffs centred on 360 eV (HSE06 and HISS) and 450 eV (DD-r²SCAN and r²SCAN). The defect's runs and the band edges take large frozen cores for As. Each charge's start came from a search of many sites, shapes and spins in r²SCAN and HSE06. HSE06 relaxed those starts. To find two states that a downhill path joins, one charge's structure is then given the other charge and relaxed. Each method relaxed both states at those spins, and followed each along the line through the minima, with closed shells kept unpolarised. Lower electronic states were searched for at both minima's structures, and not at the other points. The points take a looser SCF tolerance than the default, which moved a test's energy by under 0.2 meV. Where the carrier leaves its orbital on the defect, the difference of the two curves is extended as a straight line. Levels have Kumagai and Oba's correction (Phys. Rev. B 89, 195205), and count from that method's own band edges. The ions beyond the cell are added, as a second vibration that a point charge displaces, to the relaxation energies, Huang–Rhys factors, light, barriers and cross-sections. Cross-sections follow Alkauskas, Yan and Van de Walle (Phys. Rev. B 90, 075202), on each method's anharmonic curves. All take HSE06's electron–phonon coupling with the bands within 26 meV of the edge, uncorrected for the cell's charge, and a point charge's Sommerfeld factor at HSE06's harmonic mean mass. That analysis is by our own code. There is no spin–orbit coupling, dispersion term, vibrational entropy or narrowing of the gap by vibrations.", "lab_check": {"result": "This kind missed most of the marks that were set before it was compared with measurements. Only its levels passed. The figures are HSE06's, mostly for Si, Ge and GaN, and no gate oxide or silicon nitride was checked.", "levels": "Passed in HSE06 and DD-r²SCAN, and missed in the other two. 55 of 57 were found, and missed by 0.13 eV on average (10% of the gap), and by up to 0.67. DD-r²SCAN's missed by 0.13, HISS's by 0.18 and r²SCAN's by 0.28. Differences within a host missed by 0.14 eV, which is 90% of their mean size, though those over 0.2 eV had the right sign in 93% of pairs. The only three in oxides (Ga₂O₃ and ZnO) were all about 0.4 eV too shallow (34 to 71% of their depth). HSE06's gaps of GaN and AlN are 8% too narrow, and the other hybrids' 5 to 16% too wide. Oxides' gaps may be further off.", "relaxation_energies": "Missed. 20 were too large by 0.17 eV on average (53% of the measured mean), as an offset and not a factor, and the other hybrids' were larger still. In GaN about 0.07 eV of that comes from how the measured ones are defined. Changes within a host were good to 28%, and those over 0.1 eV had the right sign in 96% of pairs. Ten phonon energies were 37% too low, largely as they leave out the ions beyond the cell.", "light": "Missed. All 16 energies were too low, by 0.45 eV on average (17%; DD-r²SCAN's missed by 12% and HISS's by 11%) and by up to 1.3 in ZnO, though changes over 0.2 eV within a host all had the right sign. Ten widths in GaN were within 11% on average, but their order was unreliable.", "cross_sections": "Missed badly. 30 of 44 got a value. The 16 that release under three times their relaxation energy were off by a median factor of 10, and by up to 10⁵. The other 14 were off by a median factor of about 6,000, and by up to 10¹⁰ or more, nearly all too low, as were all 7 at attractive centres.", "barriers": "Missed. The cross-sections' own had a value for only 11, which missed by 0.02 eV on average, or as much as their size. Of the 16 classical barriers on the curves, 8 were under 0.1 eV, and the rest were 0.12 to 2.3 eV. So a high barrier or a small cross-section here doesn't show that the real capture is slow."}, "known_error": "A random sample, of 69 levels of 25 defects, was repeated in HSE06 in a cell about twice as large, at one k-point. In gaps over 2 eV the levels moved by 0.3% of the gap on average, the relaxation energies by 1.5% of their mean and the barriers by 5% of theirs. In narrower gaps those were 1.3%, 7% and 27%, the last mostly in a few cases. Cross-sections typically moved under twofold, but at worst by over 10⁵ (in Ge). By the later, fuller set of those repeats, about one in nine distances between the minima, and one in seven Huang–Rhys factors, moved by 10% or more. Searching 26 crossings in all coordinates changed their barriers by about 20% of their mean, and lowered 5 by over 0.1 eV. In a small cell, VASP's HSE06 repeated 172 sums of the two relaxation energies to 0.3% of their mean in the wider gaps, and to 0.5% in the narrower. In one more it ended in another electronic state, and was 55% higher. A barrier that rests on an extended curve is rough. Searching 47 defects again, with three times the random moves, found a state that was over 0.1 eV lower at 5 of their 154 stable charges (3%), all in oxides.", "definitions": "Q is the mass-weighted distance along the straight line from the higher charge's minimum (x = 0) to the lower's (x = 1). A charge's relaxation energy is its energy at the other's structure above its own minimum. Its phonon energy is from the cell's curvature along Q about that minimum, and its Huang–Rhys factor counts the phonons in its relaxation. A barrier on the curves is the least classical energy at which the two states meet, with the carrier at its band's edge. Tunnelling or a crossing off the line can make a real activation energy far lower, and a repulsive centre's field adds to it. Marcus's is (released − λ)²/4λ, for the mean relaxation energy λ, where the two are within twofold. A capture is inverted if it releases more than the final charge's relaxation energy. Light's energies are vertical ones, between the level and that band's edge. They're given where they lie in the gap and both charges keep the carrier on the defect, and don't show that it glows. A width is at half height, for a Gaussian. It takes one vibration along the line for all those in the cell, and so is narrower than they would give wherever soft and stiff ones both take part. A cross-section is for direct capture by many phonons alone, into one final structure, and is the coefficient over √(3kT/m), with the density-of-states mass. It leaves out capture through excited or hydrogen-like states, other vibrations, Auger capture and light, so a real one can be far larger. The carrier is taken to be in its band, though many oxides trap holes by themselves. A host's atom between the sites, with an empty site beside it, has sometimes just swung aside by about 1 Å, with its bonds whole. A small v is a vacancy.", "notes_with_values_in_HSE06_unless_they_name_another_method": ["Some of these results are doubtful; see the notes after them."], "band_gap_eV": {"HSE06": 1.82, "DD-r²SCAN": 1.88, "HISS": 2.15, "r²SCAN": 1.38}, "level_above_valence_band_eV": {"HSE06": 0.43, "DD-r²SCAN": 0.45, "HISS": 0.52, "r²SCAN": 0.32}, "distance_between_the_minima_u½Å": {"HSE06": 1.34, "DD-r²SCAN": 1.19, "HISS": 2.22, "r²SCAN": 1.06}, "longest_move_of_an_atom_Å": {"HSE06": 0.07, "DD-r²SCAN": 0.05, "HISS": 0.13, "r²SCAN": 0.05}, "states": [{"charge": 0, "net_spin_μB": 2, "structure_in_HSE06": "One Cu lies on a 4-fold site of B, with 4 As at 2.23 to 2.28 Å.", "relaxation_energy_eV": {"HSE06": 0.09, "DD-r²SCAN": 0.08, "HISS": 0.13, "r²SCAN": 0.04}, "phonon_energy_meV": {"HSE06": 23, "DD-r²SCAN": 23, "HISS": 21, "r²SCAN": 16}, "Huang_Rhys_factor": {"HSE06": 4.0, "DD-r²SCAN": 3.7, "HISS": 6.1, "r²SCAN": 2.8}}, {"charge": -1, "net_spin_μB": 1, "structure_in_HSE06": "One Cu lies on a 4-fold site of B, with 4 As at 2.23 to 2.24 Å.", "relaxation_energy_eV": {"HSE06": 0.11, "DD-r²SCAN": 0.09, "HISS": 0.13, "r²SCAN": 0.06}, "phonon_energy_meV": {"HSE06": 23, "DD-r²SCAN": 24, "HISS": 21, "r²SCAN": 22}, "Huang_Rhys_factor": {"HSE06": 4.9, "DD-r²SCAN": 4.0, "HISS": 6.2, "r²SCAN": 2.8}}], "electron_capture": {"reaction": "Cu_B(0) + e⁻ → Cu_B(-1)", "centre": "neutral", "energy_released_eV": {"HSE06": 1.4, "DD-r²SCAN": 1.43, "HISS": 1.63, "r²SCAN": 1.05}, "barrier_rests_on_an_extended_curve_in": "HSE06, DD-r²SCAN, HISS and r²SCAN", "barrier_on_the_curves_eV": {"HSE06": "over 2.5", "DD-r²SCAN": "over 2.5", "HISS": "over 2.5", "r²SCAN": "over 2.5"}, "Marcus's_barrier_eV": {"HSE06": "over 2.5", "DD-r²SCAN": "over 2.5", "HISS": "over 2.5", "r²SCAN": "over 2.5"}, "emitted_light_eV": {"HSE06": 1.28, "DD-r²SCAN": 1.34, "HISS": 1.5, "r²SCAN": 0.99}, "its_width_at_0_K_eV": {"HSE06": 0.12, "DD-r²SCAN": 0.11, "HISS": 0.08, "r²SCAN": 0.09}, "absorbed_light_that_frees_the_carrier_eV": {"HSE06": 1.49, "DD-r²SCAN": 1.51, "HISS": 1.76, "r²SCAN": 1.1}, "doubts_on_the_cross_section": "In HSE06 the capture releases over three times its relaxation energy, where one vibration gives far too little, and other routes usually take over.", "direct_multiphonon_cross_section_at_300_K_cm²": {"HSE06": "under 1e-24", "DD-r²SCAN": "under 1e-24", "HISS": "under 1e-24", "r²SCAN": "under 1e-24"}, "in_HSE06": {"coupling_eV_per_u½Å": 0.0049, "coupling_taken_at": "Cu_B(0)", "Sommerfeld_factor_at_300_K": 1.0}}, "hole_capture": {"reaction": "Cu_B(-1) + h⁺ → Cu_B(0)", "centre": "attractive", "energy_released_eV": {"HSE06": 0.43, "DD-r²SCAN": 0.45, "HISS": 0.52, "r²SCAN": 0.32}, "barrier_rests_on_an_extended_curve_in": "HSE06, DD-r²SCAN, HISS and r²SCAN", "barrier_on_the_curves_eV": {"HSE06": 0.28, "DD-r²SCAN": 0.49, "HISS": 0.68, "r²SCAN": "0.6 to 0.9, by where the extension begins"}, "Marcus's_barrier_eV": {"HSE06": 0.25, "DD-r²SCAN": 0.37, "HISS": 0.29, "r²SCAN": 0.34}, "emitted_light_eV": {"HSE06": 0.33, "DD-r²SCAN": 0.37, "HISS": 0.39, "r²SCAN": 0.28}, "its_width_at_0_K_eV": {"DD-r²SCAN": 0.1, "HISS": 0.09, "r²SCAN": 0.07}, "absorbed_light_that_frees_the_carrier_eV": {"HSE06": 0.54, "DD-r²SCAN": 0.55, "HISS": 0.65, "r²SCAN": 0.39}, "doubts_on_the_cross_section": "In HSE06 the capture releases over three times its relaxation energy, where one vibration gives far too little, and other routes usually take over. An attractive centre often captures much faster through its hydrogen-like states.", "direct_multiphonon_cross_section_at_300_K_cm²": {"HSE06": 2.6e-16, "DD-r²SCAN": 4.9e-18, "HISS": 1.9e-19}, "its_range_among_the_hybrids_in_decades": 3.1, "in_HSE06": {"coupling_eV_per_u½Å": 0.037, "coupling_taken_at": "Cu_B(0)", "Sommerfeld_factor_at_300_K": 8.2, "coefficient_at_300_K_cm³_per_s": 4.3e-09, "cross_section_cm²": {"150 K": 2.9e-17, "450 K": 1.1e-15}, "its_activation_energy_near_300_K_eV": 0.09}}, "agreement_between_methods": {"the_level_lies": {"in the gap's lower half": "HSE06, DD-r²SCAN, HISS and r²SCAN"}, "the_lower_barrier_on_the_curves_is": {"the hole's": "HSE06, DD-r²SCAN and HISS"}, "the_electron's_capture_is": {"inverted": "HSE06, DD-r²SCAN, HISS and r²SCAN"}, "the_hole's_capture_is": {"inverted": "HSE06, DD-r²SCAN, HISS and r²SCAN"}, "range_of_λ_among_the_hybrids_as_percent_of_its_mean": 37}, "atoms_in_HSE06": {"orbital_that_takes_the_carrier": "By Löwdin's projections at x = 0.5 and one k-point, which can make like atoms differ, it has 26% on As4 (mostly p), 18% on As3 (mostly p) and 12% on Cu1 (mostly d), and 9% on the half of the atoms that is furthest from the defect.", "bonds_and_near_distances_that_change_most_Å_from_0_to_-1": ["As3–Cu1 2.282 → 2.235", "As4–Cu1 2.282 → 2.236", "As5–B1 2.073 → 2.040", "B2–As6 2.073 → 2.041", "B2–As4 2.054 → 2.028", "B1–As3 2.054 → 2.028"], "columns": "atom | place at x = 0, in Å from the defect's middle | move to x = 1, in Å | moments at x = 0 and 1, in μB", "nearest_atoms": ["Cu1 | 0.00 0.00 0.00 | 0.00 0.01 -0.07 | 0.36 0.24", "As1 | -1.33 -1.33 1.19 | 0.03 0.02 -0.02 | 0.10 0.10", "As2 | 1.34 1.33 1.19 | -0.02 -0.02 -0.01 | 0.10 0.08", "As3 | -1.29 1.29 -1.37 | -0.03 0.02 0.05 | 0.24 0.08", "As4 | 1.29 -1.28 -1.37 | 0.02 -0.03 0.05 | 0.24 0.09", "B1 | -2.41 2.41 -0.07 | -0.04 0.04 -0.02 | 0.03 0.00", "B2 | 2.41 -2.41 -0.07 | 0.04 -0.04 -0.02 | 0.03 0.00", "As5 | -3.60 3.61 -1.27 | -0.02 0.02 0.00 | 0.03 0.00", "As6 | 3.61 -3.60 -1.27 | 0.02 -0.02 0.00 | 0.03 0.00"]}, "curves_in_HSE06": {"columns": "x | Q in u½Å | the cell's energy in eV above its own minimum, of Cu_B(0) | of Cu_B(-1). Brackets mark a point that the curve leaves out, as one charge's electrons are changing their state there or before it, and a dash one that wasn't obtained.", "points": ["-4.89 | -6.53 | 2.581 | –", "-3.53 | -4.71 | 1.386 | –", "-2.28 | -3.04 | 0.593 | –", "-1.09 | -1.46 | 0.140 | (0.288)", "0.00 | 0.00 | 0.000 | 0.113", "0.25 | 0.33 | 0.007 | 0.064", "0.50 | 0.67 | 0.029 | 0.028", "0.75 | 1.00 | 0.064 | 0.007", "1.00 | 1.34 | (0.094) | 0.000", "2.10 | 2.81 | (0.243) | 0.142", "3.26 | 4.36 | (0.693) | 0.604", "4.43 | 5.92 | (1.479) | 1.401", "5.67 | 7.57 | (2.660) | 2.597"]}, "host_crystal": {"primitive_cell_Å": ["2.3922 -2.3922 0.0000", "-2.3922 0.0000 -2.3922", "2.3922 2.3922 0.0000"], "supercell_matrix": [[-3, 0, 3], [-3, 0, -3], [-3, -6, -3]], "nearest_image_Å": 14.4, "means_over_directions_in_r²SCAN": {"optical_permittivity": 9.33, "static_permittivity": 9.39, "mean_longitudinal_optical_phonon_meV": 87}, "masses_of_one_band_and_valley_in_HSE06": {"electron": {"density_of_states": 0.35, "harmonic_mean": 0.28}, "hole": {"density_of_states": 0.47, "harmonic_mean": 0.22}}}, "notes_on_the_results": {"notes_with_values_in_HSE06_unless_they_name_another_method": ["In the search for starts Cu_B(0) had another spin within 0.1 eV, so its spin is undecided.", "In HSE06 the carrier changes its orbital on the defect between the minima. The curves keep to one orbital, so barriers beyond that change are less sure."]}, "run_times": ["HSE06 relaxation and search for lower electronic states in our DFT code, 3 runs (216 atoms): 97 to 105 s each on one H100.", "HSE06 in our DFT code: both charges' relaxations, the points of both curves, and the searches for lower electronic states (216 atoms): 535 s on one H100.", "HSE06 relaxation of the perfect supercell, and band edges in the primitive cell, in our DFT code (216 atoms): 18 s on one H100.", "HSE06 electron–phonon couplings with the band edges in our DFT code (216 atoms): 302 s on one H100.", "DD-r²SCAN in our DFT code: both charges' relaxations, the points of both curves, and the searches for lower electronic states (216 atoms): 757 s on one H100.", "DD-r²SCAN relaxation of the perfect supercell, and band edges in the primitive cell, in our DFT code (216 atoms): 17 s on one H100.", "HISS in our DFT code: both charges' relaxations, the points of both curves, and the searches for lower electronic states (216 atoms): 784 s on one H100.", "HISS relaxation of the perfect supercell, and band edges in the primitive cell, in our DFT code (216 atoms): 22 s on one H100.", "r²SCAN in our DFT code: both charges' relaxations, the points of both curves, and the searches for lower electronic states (216 atoms): 2,791 s on 32 vCPUs (Intel Xeon 6975P-C).", "r²SCAN relaxation of the perfect supercell, and band edges in the primitive cell, in our DFT code (216 atoms): 66 s on 32 vCPUs (AMD EPYC 9755)."]}